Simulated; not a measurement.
{"formula": "Ag2HgSnSeS3", "space_group": "Cm", "property": "electric field gradients and quadrupole couplings", "method": {"name": "r²SCAN+rVV10", "program": "dft", "known_error": "These runs use's own PAW data, which differ from the ground state's."}, "notes": ["The gradients are for atoms at rest. Vzz is the tensor's principal value of largest size. A coupling is the size of eQVzz/h, for the isotope's tabulated quadrupole moment Q (Stone, IAEA, INDC(NDS)-0833, 2021). A site's number counts its element's sites in the structure's order.", "Spin–orbit coupling is left out, which can move the gradients at and beside Hg and Sn. In our tests it moved some heavy elements' by next to nothing, and Bi's in Bi₂Se₃ by over half.", "We haven't compared a gradient at Hg with measurement, so the known error doesn't cover it.", "The remaining notes are on the crystal's structure and ground state.", "The ground state's two gaps alone don't show whether spin–orbit coupling has inverted the bands.", "r²SCAN+rVV10 puts Cu's and Ag's filled d levels too high, so such a compound's gap is typically 0.6 to 1.1 eV too narrow, and can close."], "caution": "Some of these results are doubtful; see the notes after them.", "values": {"sites": {"Ag": {"Vzz_1e21_V_per_m2": -5.19, "asymmetry": 0.95}, "Hg": {"Vzz_1e21_V_per_m2": 11.7, "asymmetry": 0.36, "Vzz_axis": "at 61° to its shortest bond (to S)", "isotope": "201Hg", "quadrupole_coupling_size_MHz": 109, "highest_NQR_line_MHz": 55.8}, "Sn": {"Vzz_1e21_V_per_m2": -0.98, "asymmetry": 0.57}, "Se": {"Vzz_1e21_V_per_m2": -25.9, "asymmetry": 0.85}, "S1": {"Vzz_1e21_V_per_m2": 11.3, "asymmetry": 0.83, "isotope": "33S", "quadrupole_coupling_size_MHz": 18.9, "highest_NQR_line_MHz": 10.5}, "S2": {"Vzz_1e21_V_per_m2": 10.2, "asymmetry": 0.7, "isotope": "33S", "quadrupole_coupling_size_MHz": 17.2, "highest_NQR_line_MHz": 9.26}}}, "structure": {"cell": {"a": 8.246, "b": 8.095, "c": 7.248, "beta": 124.23}, "sites": [["Ag", "4b", 0, 0.2254, 0], ["Hg", "2a", 0.466, 0, 0.4846], ["Sn", "2a", 0.9735, 0, 0.4836], ["Se", "2a", 0.3462, 0, 0.7523], ["S", "2a", 0.8483, 0, 0.7147], ["S", "4b", 0.3643, 0.2616, 0.2386]], "relaxed_in": "r²SCAN+rVV10", "starting_structure": "a calculated one from the Open Quantum Materials Database"}, "ground_state": {"method": "r²SCAN+rVV10", "program": "dft", "energy_above_hull_meV_per_atom": 31, "magnetic_order": "none"}, "notes_on_the_results": {"notes": ["Where the asymmetry is near 1, Vzz's sign and axis say little."]}, "run_times": {"this_property": ["r²SCAN+rVV10 single point with electric field gradients (8 atoms, 200 k-points): 47 s on 4 vCPUs (Intel Xeon)."]}}